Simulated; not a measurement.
{"formula": "SiC", "space_group": "P6_3mc", "property": "a dopant's or impurity's charge states, levels and formation energy", "of": {"defect": "interstitial Cr"}, "series": ["Guests between the atoms in SiC (P6_3mc)", "Cr between the atoms in different crystals"], "results": {"r²SCAN": {"method": {"name": "r²SCAN supercell at one k-point, searched from several starting structures in PBEsol, corrected for its size, and set against HSE06's band edges, with the energies of the states that are stable or nearly so from a larger supercell of 184 atoms", "program": "VASP 6.6.1 for the supercells and the alignment of the band edges, and our DFT code for the host's permittivities, gap in HSE06 and competing phases, with our own scripts for the search, the relaxations and the size correction", "known_error": "As it's run here, against 10 measured levels of interstitials (all in Si or Ge), this method was 0.08 eV off on average, or 7% of the gap (18% at worst), where guessing mid-gap is 27% off. Any that it didn't find in the gap (2) count as at its edge. That passed our mark. The tests of the method as it's run here weren't blind: the calculation, and our rules for which values count, were refined after results on those cases had been seen, though nothing was fitted to them. Formation energies were checked only for 8 interstitial 3d metals in Si, and were 0.43 eV (16%) from measured ones on average, and mostly too low.", "formation_energies": "They are VASP's, all lowered by 0.04 eV, which is our DFT code's difference from it on single points at a charge of +1, each with its own elements. That is because VASP's PAW files here are lighter."}, "values": {"host_band_gap_in_HSE06_eV": 3.14, "stable_charges": [3, 2, 1, 0], "further_charges_may_be_stable": true, "transition_levels": [{"charges": "+3/+2", "above_valence_band_eV": 0.66, "below_conduction_band_eV": 2.48}, {"charges": "+2/+1", "above_valence_band_eV": 1.2, "below_conduction_band_eV": 1.93}, {"charges": "+1/0", "above_valence_band_eV": 2.38, "below_conduction_band_eV": 0.75}], "formation_energy_with_fermi_level_at_valence_band_top_eV": {"+3": 2.17, "+2": 2.83, "+1": 4.04, "0": 6.42, "-1": 9.7, "-2": 13.1}, "formation_energy_with_fermi_level_in_mid_gap_eV": 5.61, "growth_for_these_energies": {"favours_the_defect": "most", "chemical_potentials_from_elements_at_0_K_eV": {"Cr": -0.01}, "in_equilibrium_with": ["elemental C", "solid Cr₃Si from the Materials Project"]}, "unpaired_electrons": {"+3": 3, "+2": 2, "+1": 1, "0": 0}, "capture_of_a_carrier": {"charge_before": 2, "captures": "electron", "zero_phonon_line_eV": 1.93, "relaxation_energy_eV": 0.3, "mean_phonon_energy_meV": 95, "huang_rhys_factor": 3.1, "classical_barrier_to_nonradiative_capture_eV": 2.25, "emission_peak_if_radiative_eV": 1.64, "emission_width_at_300_K_eV": 0.41}}, "bader_charges": {"method": "Bader's partition of r²SCAN's density in our DFT code, on VASP's structures and spins, in units of e. They are usually much smaller than formal charges.", "by_the_cell's_charge": {"+3": {"guest": 1.17, "nearest_neighbours": [{"element": "Si", "count": 3, "mean_charge": 2.8, "in_the_perfect_crystal": 2.89}, {"element": "C", "count": 6, "mean_charge": -2.71, "in_the_perfect_crystal": -2.89}]}, "+2": {"guest": 0.83, "nearest_neighbours": [{"element": "Si", "count": 3, "mean_charge": 2.79, "in_the_perfect_crystal": 2.89}, {"element": "C", "count": 6, "mean_charge": -2.75, "in_the_perfect_crystal": -2.89}]}, "+1": {"guest": 0.45, "nearest_neighbours": [{"element": "Si", "count": 6, "mean_charge": 2.83, "in_the_perfect_crystal": 2.89}, {"element": "C", "count": 6, "mean_charge": -2.79, "in_the_perfect_crystal": -2.89}]}, "0": {"guest": 0.25, "nearest_neighbours": [{"element": "Si", "count": 6, "mean_charge": 2.81, "in_the_perfect_crystal": 2.89}, {"element": "C", "count": 6, "mean_charge": -2.84, "in_the_perfect_crystal": -2.89}]}}}, "second_code": {"method": "Our DFT code repeated the stable states in r²SCAN as single points on VASP's structures and spins, with its own PAW files and its own energies of the elements. It then searched each for a lower electronic state, with the spin free and the atoms held. The structures, the band edges, any change in a larger supercell and any hydrogen-like estimate are taken from the first calculation, so those aren't checked.", "levels_above_valence_band": {"(+3/+2)": {"VASP_eV": 0.66, "dft_eV": 0.68, "difference_as_percent_of_the_gap": 0.5}, "(+2/+1)": {"VASP_eV": 1.2, "dft_eV": 1.22, "difference_as_percent_of_the_gap": 0.5}, "(+1/0)": {"VASP_eV": 2.38, "dft_eV": 2.4, "difference_as_percent_of_the_gap": 0.6}}, "formation_energy_from_the_elements_in_mid_gap": {"VASP_eV": 5.63, "dft_eV": 5.59, "difference_as_percent": -0.6}, "search_by_charge": {"+3": "It found no state more than 0.05 eV lower.", "+2": "It found no state more than 0.05 eV lower.", "+1": "It found no state more than 0.05 eV lower.", "0": "It found no state more than 0.05 eV lower."}}, "g0w0": {"method": "Our DFT code ran G₀W₀ from r²SCAN, without spin–orbit coupling, on the host's own cell, with a k-mesh of 6×6×2, and on the defect's closed shells, with the supercell's 96 sites and one k-point. A closed shell's quasiparticle gives the level with the atoms held, and our own code corrects that for the cell's size, taking its charge as a point. VASP's energy of the relaxation that follows is added where an electron leaves, and subtracted where one arrives. A level that takes several electrons at once is the mean of its steps. These levels weren't converged in the cell's size or checked against measurements, and a d or f level can depend strongly on the functional from which G₀W₀ starts.", "host's_gap_eV": 3.47, "levels": {"(+1/0)": {"r²SCAN's_level_as_percent_of_HSE06's_gap": 76, "G₀W₀'s_level_above_its_valence_band_eV": 2.45, "as_percent_of_its_gap": 71, "steps": [{"from_charge": 0, "to_charge": 1, "G₀W₀'s_level_with_the_atoms_held_eV": 2.03, "r²SCAN's_relaxation_energy_eV": 0.4, "change_in_a_larger_supercell_eV": 0.01}]}}}}, "HSE06": {"method": {"name": "HSE06 supercell at one k-point, with the atoms relaxed from where r²SCAN left them after a search in PBEsol, and corrected for its size, with r²SCAN's changes of energy in a larger supercell of 184 atoms", "program": "Our DFT code, after the semilocal runs in VASP 6.6.1, with our own scripts for the search, the relaxations and the size correction", "known_error": "As it's run here, against 9 measured levels of interstitials (all in Si or Ge), this method was 0.13 eV off on average, or 12% of the gap (28% at worst), where guessing mid-gap is 26% off. Any that it didn't find in the gap (2) count as at its edge. That missed our pass mark, since it lacked over a fifth of the levels. It gave no value for 1 more. The tests of the method as it's run here weren't blind: the calculation, and our rules for which values count, were refined after results on those cases had been seen, though nothing was fitted to them."}, "values": {"host_band_gap_eV": 3.14, "stable_charges": [3, 2, 1, 0], "transition_levels": [{"charges": "+3/+2", "above_valence_band_eV": 0.47, "below_conduction_band_eV": 2.67}, {"charges": "+2/+1", "above_valence_band_eV": 1.15, "below_conduction_band_eV": 1.99}, {"charges": "+1/0", "above_valence_band_eV": 2.45, "below_conduction_band_eV": 0.69}], "capture_of_a_carrier": {"charge_before": 2, "captures": "electron", "zero_phonon_line_eV": 1.99, "relaxation_energy_eV": 0.35, "mean_phonon_energy_meV": 96, "huang_rhys_factor": 3.6, "classical_barrier_to_nonradiative_capture_eV": 1.95, "emission_peak_if_radiative_eV": 1.65, "emission_width_at_300_K_eV": 0.44}}}, "DD-RSH-CAM": {"method": {"name": "DD-RSH-CAM supercell at one k-point, with the atoms relaxed from where r²SCAN left them after a search in PBEsol, and corrected for its size, with r²SCAN's changes of energy in a larger supercell of 184 atoms", "program": "Our DFT code, after the semilocal runs in VASP 6.6.1, with our own scripts for the search, the relaxations and the size correction", "known_error": "As it's run here, against 9 measured levels of interstitials (all in Si or Ge), this method was 0.23 eV off on average, or 20% of the gap (54% at worst), and mostly too high, where guessing mid-gap is 26% off. Any that it didn't find in the gap (2) count as at its edge. That missed our pass mark, since it lacked over a fifth of the levels. It gave no value for 1 more. The tests of the method as it's run here weren't blind: the calculation, and our rules for which values count, were refined after results on those cases had been seen, though nothing was fitted to them."}, "values": {"host_band_gap_eV": 3.34, "stable_charges": [3, 2, 1, 0, -1], "transition_levels": [{"charges": "+3/+2", "above_valence_band_eV": 0.8, "below_conduction_band_eV": 2.54}, {"charges": "+2/+1", "above_valence_band_eV": 1.5, "below_conduction_band_eV": 1.84}, {"charges": "+1/0", "above_valence_band_eV": 2.87, "below_conduction_band_eV": 0.47}, {"charges": "0/-1", "above_valence_band_eV": 3.26, "below_conduction_band_eV": 0.08}], "capture_of_a_carrier": {"charge_before": 2, "captures": "electron", "zero_phonon_line_eV": 1.84, "relaxation_energy_eV": 0.37, "mean_phonon_energy_meV": 96, "huang_rhys_factor": 3.9, "classical_barrier_to_nonradiative_capture_eV": 1.44, "emission_peak_if_radiative_eV": 1.47, "emission_width_at_300_K_eV": 0.46}}}}, "agreement": "The functionals r²SCAN, HSE06 and DD-RSH-CAM agree that this defect can turn positive (a donor level), but not on whether it can also turn negative (an acceptor level): in r²SCAN and HSE06 it is stable at a charge of +3, +2, +1 and 0; in DD-RSH-CAM at +3, +2, +1, 0 and −1. A level counts here however deep it is, and needn't dope the crystal. Further charges may be stable in r²SCAN. Of the levels that can be compared, (+1/0) differs most: r²SCAN, HSE06 and DD-RSH-CAM put it 76%, 78% and 86% of the way up their gaps, and differ by 10% of the gap. These results aren't independent: the hybrids start from r²SCAN's structures and spins, or from each other's, and try no other charge, and r²SCAN takes HSE06's band edges.", "formation_energy_from_the_elements_in_mid_gap": {"about": "The guest comes from its element at 0 K, and any atom that it replaces returns to its own, so no compound limits their chemical potentials. The Fermi level is in the middle of HSE06's gap, and each method has its own lowest charge there. The elements have r²SCAN's structures and magnetic orders in each method, but for weak moments and moves worth under 0.05 eV, and any change that r²SCAN found in a larger supercell is added in each. Unless it's noted otherwise, the r²SCAN and rev-vdW-DF2 values are VASP's, shifted by our DFT code's difference from it on single points in r²SCAN. The HSE06 value comes from the same code and supercells as its levels, with no dispersion forces. The rev-vdW-DF2 value comes from single points in VASP on r²SCAN's structures and spins, at each charge within 0.5 eV of the lowest in r²SCAN. HSE06's and rev-vdW-DF2's formation energies haven't been checked against measurements. HSE06's value rests on elemental Cr, and a hybrid is poorly suited to a magnetic metal.", "r²SCAN": {"program": "VASP, shifted towards our DFT code", "charge": 1, "energy_eV": 5.59}, "HSE06": {"program": "our DFT code", "charge": 1, "energy_eV": 5.51, "by_charge_with_fermi_level_at_valence_band_top_eV": {"+3": 2.32, "+2": 2.79, "+1": 3.94, "0": 6.38}}, "rev-vdW-DF2": {"program": "VASP, shifted towards our DFT code", "charge": 1, "energy_eV": 5.5}, "agreement": {"on_the_sign": "they agree", "spread_eV": 0.09, "spread_as_percent_of_the_mean_size": 2}}, "explaining_quantities": {"about": "These are for the first supercell, and the charges that came out stable, except those whose energy is only an estimate. Each functional relaxes from the last one's structure, and stops once it's predicted to gain under 8 meV more (16 in r²SCAN, after its first step), so distances may be a few hundredths of an Å off its own minimum, or still the last one's. One k-point can split bonds that should be equal, by as much as 6% for a soft centre in a narrow gap, and so a splitting of that size doesn't show a real distortion. A guest's move off its site may be false too. Orbitals are Kohn–Sham ones at the supercell's one k-point, which misses the band edges, and count from that functional's own valence-band top with no correction for the cell's charge, so they aren't transition levels. The nearest atoms needn't all be bonded.", "host_band_edges_on_r²SCAN's_structure_with_the_mean_potentials_aligned": {"r²SCAN": {"valence_band_top_eV": 0.0, "conduction_band_bottom_eV": 2.61}, "HSE06": {"valence_band_top_eV": -0.48, "conduction_band_bottom_eV": 2.66}}, "host_static_permittivity_in_r²SCAN_principal_values": [9.8, 9.8, 10.4], "r²SCAN": {"moments_and_shares": "within VASP's atomic spheres", "by_charge": {"+3": {"nearest_atoms_Å": {"C": [2.04, 2.04, 2.05, 2.29, 2.29, 2.29], "Si": [2.21, 2.21, 2.21, 2.54, 2.55, 2.55]}, "largest_move_of_a_host_atom_Å": 0.23, "the_cell's_moment_μB": 3, "moment_on_the_guest_μB": 2.17, "highest_filled_orbital": {"eV": -0.33, "percent_on_the_guest": 1}, "lowest_empty_orbital": {"eV": 1.16, "percent_on_the_guest": 74}}, "+2": {"nearest_atoms_Å": {"C": [2.08, 2.12, 2.12, 2.26, 2.26, 2.26], "Si": [2.12, 2.17, 2.17, 2.56, 2.56, 2.56]}, "largest_move_of_a_host_atom_Å": 0.22, "the_cell's_moment_μB": 2, "moment_on_the_guest_μB": 1.48, "highest_filled_orbital": {"eV": 0.72, "percent_on_the_guest": 72}, "lowest_empty_orbital": {"eV": 1.38, "percent_on_the_guest": 74}}, "+1": {"nearest_atoms_Å": {"Si": [2.12, 2.12, 2.12, 2.54, 2.54, 2.54], "C": [2.14, 2.14, 2.14, 2.27, 2.27, 2.27]}, "largest_move_of_a_host_atom_Å": 0.18, "the_cell's_moment_μB": 1, "moment_on_the_guest_μB": 0.78, "highest_filled_orbital": {"eV": 1.01, "percent_on_the_guest": 73}, "lowest_empty_orbital": {"eV": 2.29, "percent_on_the_guest": 77}}, "0": {"nearest_atoms_Å": {"Si": [2.12, 2.12, 2.12, 2.45, 2.46, 2.46], "C": [2.15, 2.16, 2.16, 2.29, 2.29, 2.29]}, "largest_move_of_a_host_atom_Å": 0.17, "the_cell's_moment_μB": 0, "highest_filled_orbital": {"eV": 1.68, "percent_on_the_guest": 79}, "lowest_empty_orbital": {"eV": 2.98, "percent_on_the_guest": 16}}}}, "HSE06": {"moments_and_shares": "Hirshfeld's and Voronoi's, in our DFT code", "by_charge": {"+3": {"nearest_atoms_Å": {"C": [2.04, 2.04, 2.04, 2.27, 2.27, 2.27], "Si": [2.22, 2.22, 2.22, 2.54, 2.54, 2.55]}, "largest_move_of_a_host_atom_Å": 0.25, "the_cell's_moment_μB": 3, "moment_on_the_guest_μB": 2.31, "highest_filled_orbital": {"eV": -0.34, "percent_on_the_guest": 0}, "lowest_empty_orbital": {"eV": 2.07, "percent_on_the_guest": 47}}, "+2": {"nearest_atoms_Å": {"C": [2.09, 2.12, 2.12, 2.24, 2.24, 2.24], "Si": [2.13, 2.18, 2.18, 2.56, 2.56, 2.57]}, "largest_move_of_a_host_atom_Å": 0.23, "the_cell's_moment_μB": 2, "moment_on_the_guest_μB": 1.56, "highest_filled_orbital": {"eV": 0.4, "percent_on_the_guest": 49}, "lowest_empty_orbital": {"eV": 2.42, "percent_on_the_guest": 48}}, "+1": {"nearest_atoms_Å": {"Si": [2.12, 2.12, 2.12, 2.55, 2.55, 2.55], "C": [2.14, 2.14, 2.14, 2.25, 2.25, 2.25]}, "largest_move_of_a_host_atom_Å": 0.19, "the_cell's_moment_μB": 1, "moment_on_the_guest_μB": 0.81, "highest_filled_orbital": {"eV": 0.84, "percent_on_the_guest": 50}, "lowest_empty_orbital": {"eV": 3.25, "percent_on_the_guest": 26}}, "0": {"nearest_atoms_Å": {"Si": [2.12, 2.12, 2.12, 2.47, 2.47, 2.48], "C": [2.16, 2.16, 2.16, 2.27, 2.27, 2.27]}, "largest_move_of_a_host_atom_Å": 0.18, "the_cell's_moment_μB": 0, "highest_filled_orbital": {"eV": 1.61, "percent_on_the_guest": 56}, "lowest_empty_orbital": {"eV": 3.53, "percent_on_the_guest": 2}}}}, "DD-RSH-CAM": {"moments_and_shares": "Hirshfeld's and Voronoi's, in our DFT code", "by_charge": {"+3": {"nearest_atoms_Å": {"C": [2.05, 2.05, 2.05, 2.26, 2.26, 2.26], "Si": [2.22, 2.22, 2.22, 2.55, 2.55, 2.55]}, "largest_move_of_a_host_atom_Å": 0.25, "the_cell's_moment_μB": 3, "moment_on_the_guest_μB": 2.46, "highest_filled_orbital": {"eV": -0.36, "percent_on_the_guest": 0}, "lowest_empty_orbital": {"eV": 2.68, "percent_on_the_guest": 37}}, "+2": {"nearest_atoms_Å": {"C": [2.09, 2.12, 2.12, 2.24, 2.24, 2.24], "Si": [2.13, 2.18, 2.18, 2.57, 2.57, 2.57]}, "largest_move_of_a_host_atom_Å": 0.24, "the_cell's_moment_μB": 2, "moment_on_the_guest_μB": 1.65, "highest_filled_orbital": {"eV": 0.27, "percent_on_the_guest": 48}, "lowest_empty_orbital": {"eV": 3.07, "percent_on_the_guest": 40}}, "+1": {"nearest_atoms_Å": {"Si": [2.12, 2.12, 2.12, 2.55, 2.56, 2.56], "C": [2.14, 2.15, 2.15, 2.25, 2.25, 2.25]}, "largest_move_of_a_host_atom_Å": 0.19, "the_cell's_moment_μB": 1, "moment_on_the_guest_μB": 0.87, "highest_filled_orbital": {"eV": 0.72, "percent_on_the_guest": 49}, "lowest_empty_orbital": {"eV": 3.59, "percent_on_the_guest": 8}}, "0": {"nearest_atoms_Å": {"Si": [2.11, 2.11, 2.11, 2.48, 2.49, 2.49], "C": [2.16, 2.17, 2.17, 2.26, 2.26, 2.26]}, "largest_move_of_a_host_atom_Å": 0.17, "the_cell's_moment_μB": 0, "highest_filled_orbital": {"eV": 1.45, "percent_on_the_guest": 57}, "lowest_empty_orbital": {"eV": 3.77, "percent_on_the_guest": 2}}, "-1": {"nearest_atoms_Å": {"C": [1.96, 1.97, 2.03, 2.04], "Si": [2.27, 2.29, 2.29, 2.29, 2.3, 2.3]}, "largest_move_of_a_host_atom_Å": 0.15, "the_cell's_moment_μB": 3, "moment_on_the_guest_μB": 2.54, "highest_filled_orbital": {"eV": 2.54, "percent_on_the_guest": 20}, "lowest_empty_orbital": {"eV": 3.76, "percent_on_the_guest": 8}}}}}, "structure": {"host": {"relaxed_in": "r²SCAN", "relaxed_by": "our DFT code", "cell": {"a": 3.078, "c": 10.077}, "sites": [["Si", "2a", 0, 0, 0], ["Si", "2b", "1/3", "2/3", 0.2501], ["C", "2a", 0, 0, 0.1874], ["C", "2b", "1/3", "2/3", 0.4381]], "starting_structure": "a calculated one from the Alexandria database"}, "defect_in_r²SCAN": {"supercell_vectors_Å": [[0.0, 0.0, 10.077], [9.233, 5.331, 0.0], [0.0, 10.662, 0.0]], "the_16_nearest_atoms_from_the_guest_by_charge_Å": {"+3": [["C", -1.54, 0.89, 1.01], ["C", 0.0, -1.78, 1.01], ["C", 1.54, 0.89, 1.02], ["Si", -1.71, 0.99, -0.98], ["Si", 0.0, -1.98, -0.98], ["Si", 1.71, 0.99, -0.98], ["C", -1.52, -0.88, -1.46], ["C", 0.0, 1.76, -1.47], ["C", 1.52, -0.88, -1.47], ["Si", -1.62, -0.94, 1.72], ["Si", 0.0, 1.87, 1.72], ["Si", 1.62, -0.94, 1.72], ["Si", 0.0, 3.57, -0.85], ["Si", 3.09, -1.79, -0.85], ["Si", -3.09, -1.79, -0.85], ["C", 0.0, 3.58, 1.04]], "+2": [["C", 1.53, 0.88, 1.11], ["C", -0.01, -1.81, 1.1], ["C", -1.57, 0.89, 1.1], ["Si", 1.67, 0.96, -0.89], ["Si", 0.0, -1.99, -0.88], ["Si", -1.72, 1.0, -0.88], ["C", -1.54, -0.89, -1.39], ["C", -0.03, 1.77, -1.41], ["C", 1.52, -0.91, -1.41], ["Si", -1.6, -0.93, 1.76], ["Si", -0.02, 1.84, 1.78], ["Si", 1.59, -0.94, 1.78], ["Si", -0.02, 3.56, -0.78], ["Si", 3.07, -1.8, -0.78], ["Si", -3.1, -1.79, -0.78], ["C", -0.02, 3.57, 1.1]], "+1": [["Si", -1.68, 0.97, -0.85], ["Si", 1.68, 0.97, -0.85], ["Si", 0.0, -1.94, -0.85], ["C", -1.57, 0.91, 1.14], ["C", 0.0, -1.82, 1.14], ["C", 1.57, 0.91, 1.14], ["C", -1.55, -0.89, -1.4], ["C", 0.0, 1.79, -1.4], ["C", 1.55, -0.89, -1.4], ["Si", -1.58, -0.91, 1.76], ["Si", 0.0, 1.83, 1.76], ["Si", 1.58, -0.91, 1.76], ["Si", 0.0, 3.56, -0.77], ["Si", 3.09, -1.78, -0.77], ["Si", -3.09, -1.78, -0.77], ["C", 0.0, 3.57, 1.11]], "0": [["Si", 1.68, 0.97, -0.85], ["Si", -1.68, 0.97, -0.86], ["Si", 0.0, -1.94, -0.86], ["C", -1.62, 0.94, 1.07], ["C", 0.0, -1.87, 1.07], ["C", 1.62, 0.94, 1.08], ["C", 0.0, 1.78, -1.43], ["C", -1.54, -0.89, -1.44], ["C", 1.54, -0.89, -1.43], ["Si", -1.54, -0.89, 1.68], ["Si", 0.0, 1.79, 1.68], ["Si", 1.55, -0.89, 1.68], ["Si", 0.0, 3.56, -0.82], ["Si", -3.08, -1.78, -0.82], ["Si", 3.08, -1.78, -0.82], ["C", -3.08, -1.78, 1.06]]}}}, "notes": {"on all the methods": ["Charges from +4 to −4 were calculated, in a supercell of 96 atoms whose images lie 10.1 Å apart. There, at one mean-value k-point, away from Γ, VASP relaxed 144 defect structures with PBEsol, and then, with r²SCAN, the best at each charge that the defect held. A relaxation stops, often at its first step in the second functional, once it is predicted to gain under 4 meV more in the first or 8 meV in the second (16 after its first step), and that gain is counted. One that runs out of steps may have up to 50 meV left. The size correction (after Kumagai and Oba) uses a static permittivity of 9.8 to 10.4 by axis. Of the structures in PBEsol, 72 began from random places, at charges of +3, +2, +1, 0, −1 and −2, and four of these came to no usable end. Where PBEsol left other forms near the best there, the lowest few were relaxed in r²SCAN too. Last, two in PBEsol began from the best structure of a nearby charge. That stage, with its finds carried to nearby charges, lowered the first supercell's own state by 0.41 eV at −1, 0.06 eV at −2 and 0.09 eV at −3.", "Only its likeliest places and some random ones were calculated, so a lower one may have been missed.", "A guest that takes a host atom's site, and leaves that atom between the others, can count as this defect too, but the search often misses such forms. The values aren't compared with those of the two as separate defects, which may cost less.", "Only the nearest neighbours are listed, so longer bonds may be left out.", "Every value leaves out spin–orbit coupling, which in r²SCAN hardly changes the host's gap.", "The host was relaxed with its symmetry kept. On a coarser k-mesh that both codes took, VASP's gap with the supercell's PAW files differs from our DFT code's in HSE06 by +0.004 eV (+0.1%), and in DD-RSH-CAM by +0.027 eV (+0.8%).", "DD-RSH-CAM's share of exact exchange comes from the electronic permittivity in r²SCAN, and wasn't made self-consistent. Fitted to the screening in the random-phase approximation on r²SCAN's bands, its inverse range is 1.45 Å⁻¹.", "The search can still miss a lower structure. In 91 settled defects of a random sample, twelve further random starting structures at each charge that they held lowered the least energy at some Fermi level by over 0.1 eV in 11, in r²SCAN's first supercell. The median of those falls was 0.4 eV (17% of the gap), and the largest 1.9 eV. Counting unstable charges too, 27 of 424 states fell by over 0.1 eV. This record's values include no such further random structures.", "At a charge of −1, −2 and −3, the stage with random starts replaced the search's earlier state, for a gain of under 0.5 eV. That earlier state didn't go on to any larger supercell or hybrid, where it could be the lower. ", "To scale any error here, 0.1 eV is 3.2% of this crystal's gap in HSE06. The tests and other runs of ours that the methods' notes cite mostly used earlier builds of the programs."], "on r²SCAN": ["Aligned by the mean electrostatic potential, HSE06's valence-band top lies 0.48 eV below r²SCAN's, and its conduction-band bottom 0.05 eV above r²SCAN's, whose gap is 2.61 eV with the supercell's settings. Unless it is said below, a deep level stays put while those edges move, so its depth changes by that edge's shift.", "With r²SCAN, VASP also relaxed the states that are stable or nearly so in a larger supercell, of 184 atoms whose images lie 13.0 Å apart, and corrected them likewise. That changed their energies by −0.10 eV at +3, −0.03 eV at +2, −0.03 eV at +1, −0.02 eV at 0 and +0.07 eV at −1. The results include those changes, while the structures and the relaxation that follows a capture are the first cell's. Any other charge takes the change of the nearest one that was repeated. Counting from the valence-band top, the first cell alone gave (+3/+2) at 0.60 eV; (+2/+1) at 1.20 eV; (+1/0) at 2.37 eV.", "No negative state was found to be stable in the gap (though the crossing (0/−1) lies only 0.14 eV inside the conduction band).", "At a charge of +3, with three unpaired electrons and 85% of the atoms' spin on one Cr, it has 6 C at 2.04 to 2.29 Å and 3 Si at 2.21 Å. At a charge of +2, with two unpaired electrons and 86% of the atoms' spin on one Cr, it has 6 C at 2.08 to 2.26 Å and 3 Si at 2.12 to 2.17 Å. At a charge of +1, with one unpaired electron and 86% of the atoms' spin on one Cr, it has 6 Si at 2.12 to 2.54 Å and 6 C at 2.14 to 2.27 Å. At a charge of 0, it has 6 Si at 2.12 to 2.46 Å and 6 C at 2.15 to 2.29 Å.", "From its element at 0 K, whatever else that would form, it costs 0.01 eV less.", "At a charge of +2 the defect can capture an electron from the conduction-band bottom, which frees 1.93 eV. The atoms then move, by 0.6 amu^½ Å in mass-weighted distance, and give 0.30 eV to phonons, so the emission peaks at 1.64 eV. Of that relaxation, 0.10 eV is the correction for the cell's size, mostly for the ions' polarisation beyond it. The motion and its forces are only those within the cell. By the forces that set off that motion, the phonons' mean energy is 95 meV, and so the Huang–Rhys factor is 3.1. That makes the band 0.40 eV wide at half its height in the cold, and 0.41 eV at 300 K. The two states' parabolas cross 2.2 eV up, which is the classical barrier to capture without light. Any error in HSE06's gap passes into these energies. Stiff modes rule the phonons' mean energy, so the Huang–Rhys factor is a lower bound. This isn't the light of a transition within Cr's own d or f shells, which wasn't calculated. In our tests of an earlier version of this method in GaN, emission peaks were 0.15 to 0.9 eV too low, or 4 to 26% of its gap.", "Where Cr has a partly filled d or f shell, its levels are less sure, since r²SCAN misplaces such a shell. At a charge of +4 a state with four unpaired electrons lay lowest in PBEsol, but had some of its charge in a band. So the one that was kept, with two unpaired electrons, may be an excited state, and that charge more stable than it seems.", "With the Fermi level at the valence-band top, the formation energy is 16.98 eV at a charge of −3 and 21.25 eV at −4. By these runs those charges are never stable, and in a larger cell the defect may not keep them.", "No formation energy is given at a charge of +4, where the spin that lay lowest in PBEsol had some of its charge in a band, so that the one that was kept may be an excited state.", "The size correction reaches 2.3 eV in the first supercell, so the energy at a charge of +3 is less sure. HSE06 often makes so wide a gap too narrow, by a few tenths of an eV or, in the widest, by over 2 eV, so levels may lie further from one edge or both than is given, and one just inside the true gap may be missed. The edges' error also passes into the formation energies of charged states, and of those with a shallow or localised carrier.", "The chemical potentials rest on energies at 0 K in r²SCAN, by our DFT code, of the elements, the host and any competing phases, each relaxed within its symmetry and searched for lower magnetic states in small cells. Those phases were picked from lists of known and predicted crystals by earlier calculations and learned potentials' estimates, so one may have been missed. Unmeasured cells that seem to be only the host with a little of the guest weren't counted."], "on HSE06": ["Our DFT code then relaxed the perfect cell and eleven of the defect's structures in HSE06, on the same lattice. The perfect cell's atoms hardly moved. The valence-band top and the gap of 3.14 eV are HSE06's by our DFT code for the crystal's own cell, whose atoms were relaxed likewise, but on a k-mesh and with its symmetry kept. That hardly changed the gap.", "At each structure's end our DFT code searched for a lower electronic state, with the net spin free. The atoms were held in that search, so it can miss a state that is lower only once they have moved. For the states that count it found none more than 0.03 eV lower.", "With r²SCAN, VASP also relaxed the states that are stable or nearly so in a larger supercell, of 184 atoms whose images lie 13.0 Å apart, and corrected them likewise. That changed their energies by −0.10 eV at +3, −0.03 eV at +2, −0.03 eV at +1, −0.02 eV at 0 and +0.07 eV at −1. HSE06 wasn't run in that cell, and its energies at those charges are given the same changes. Any other charge takes the change of the nearest one that was repeated.", "As the Fermi level rises through the gap, the defect's charge goes from +3 to +2, then +1, then 0. (+3/+2) lies 0.47 eV above the valence-band top and 2.67 eV below the conduction-band bottom. (+2/+1) lies 1.15 eV above the valence-band top and 1.99 eV below the conduction-band bottom. (+1/0) lies 2.45 eV above the valence-band top and 0.69 eV below the conduction-band bottom. No negative state was found to be stable in the gap (though the crossing (0/−1) lies only 0.20 eV inside the conduction band).", "Counting from the valence-band top, the study from r²SCAN's energies, in the same gap, has (+3/+2) at 0.66 eV; (+2/+1) at 1.20 eV; (+1/0) at 2.38 eV.", "At a charge of +3, with three unpaired electrons and 77% of the atoms' spin on one Cr, it has 6 C at 2.04 to 2.27 Å and 3 Si at 2.22 Å. At a charge of +2, with two unpaired electrons and 78% of the atoms' spin on one Cr, it has 6 C at 2.09 to 2.24 Å and 3 Si at 2.13 to 2.18 Å. At a charge of +1, with one unpaired electron and 81% of the atoms' spin on one Cr, it has 6 Si at 2.12 to 2.55 Å and 6 C at 2.14 to 2.25 Å. At a charge of 0, it has 6 Si at 2.12 to 2.48 Å and 6 C at 2.16 to 2.27 Å.", "In HSE06 some of the charge is in a band at a charge of +4, so that state is left out.", "The defect's own relaxation in HSE06 gained 0.02 eV at +3, 0.01 eV at +2, 0.01 eV at +1, 0.02 eV at 0, 0.01 eV at −1, 0.01 eV at −2, 0.01 eV at −3 and 0.01 eV at −4.", "At a charge of +2 the defect can capture an electron from the conduction-band bottom, which frees 1.99 eV. The atoms then move, by 0.6 amu^½ Å in mass-weighted distance, and give 0.35 eV to phonons, so the emission peaks at 1.65 eV. Of that relaxation, 0.10 eV is the correction for the cell's size, mostly for the ions' polarisation beyond it. The motion and its forces are only those within the cell. By the forces that set off that motion, the phonons' mean energy is 96 meV, and so the Huang–Rhys factor is 3.6. That makes the band 0.43 eV wide at half its height in the cold, and 0.44 eV at 300 K. The two states' parabolas cross 1.9 eV up, which is the classical barrier to capture without light. Any error in HSE06's gap passes into these energies. Stiff modes rule the phonons' mean energy, so the Huang–Rhys factor is a lower bound. This isn't the light of a transition within Cr's own d or f shells, which wasn't calculated. This hybrid's light, as it's calculated here, wasn't checked against measurement.", "Where Cr has a partly filled d or f shell, its levels are less sure, since its starting structures and spins come from semilocal functionals, and a hybrid too can misplace such a shell.", "HSE06 often makes so wide a gap too narrow, by a few tenths of an eV or, in the widest, by over 2 eV, so levels may lie further from one edge or both than is given, and one just inside the true gap may be missed."], "on DD-RSH-CAM": ["Our DFT code then relaxed the perfect cell and eleven of the defect's structures in DD-RSH-CAM, on the same lattice. The perfect cell's atoms hardly moved. The valence-band top and the gap of 3.34 eV are DD-RSH-CAM's by our DFT code for the crystal's own cell, whose atoms were relaxed likewise, but on a k-mesh and with its symmetry kept. That hardly changed the gap. DD-RSH-CAM's share of exact exchange falls from 100% at short range to 15% at long range, which is the inverse of the crystal's electronic permittivity, and is half way between at 0.3 Å.", "At each structure's end our DFT code searched for a lower electronic state, with the net spin free. The atoms were held in that search, so it can miss a state that is lower only once they have moved. For the states that count it found none more than 0.03 eV lower.", "With r²SCAN, VASP also relaxed the states that are stable or nearly so in a larger supercell, of 184 atoms whose images lie 13.0 Å apart, and corrected them likewise. That changed their energies by −0.10 eV at +3, −0.03 eV at +2, −0.03 eV at +1, −0.02 eV at 0 and +0.07 eV at −1. DD-RSH-CAM wasn't run in that cell, and its energies at those charges are given the same changes. Any other charge takes the change of the nearest one that was repeated.", "As the Fermi level rises through the gap, the defect's charge goes from +3 to +2, then +1, then 0, then −1. (+3/+2) lies 0.80 eV above the valence-band top and 2.54 eV below the conduction-band bottom. (+2/+1) lies 1.50 eV above the valence-band top and 1.84 eV below the conduction-band bottom. (+1/0) lies 2.87 eV above the valence-band top and 0.47 eV below the conduction-band bottom. (0/−1) lies 3.26 eV above the valence-band top and 0.08 eV below the conduction-band bottom.", "Counting from the valence-band top, the study from r²SCAN's energies, in HSE06's gap of 3.1 eV, has (+3/+2) at 0.66 eV; (+2/+1) at 1.20 eV; (+1/0) at 2.38 eV. That puts (+3/+2) 2.48 eV, (+2/+1) 1.93 eV and (+1/0) 0.75 eV below HSE06's conduction-band bottom.", "At a charge of +3, with three unpaired electrons and 81% of the atoms' spin on one Cr, it has 6 C at 2.05 to 2.26 Å and 3 Si at 2.22 Å. At a charge of +2, with two unpaired electrons and 83% of the atoms' spin on one Cr, it has 6 C at 2.09 to 2.24 Å and 3 Si at 2.13 to 2.18 Å. At a charge of +1, with one unpaired electron and 85% of the atoms' spin on one Cr, it has 6 Si at 2.12 to 2.56 Å and 6 C at 2.14 to 2.25 Å. At a charge of 0, it has 6 Si at 2.11 to 2.49 Å and 6 C at 2.16 to 2.26 Å. At a charge of −1, with three unpaired electrons and 70% of the atoms' spin on one Cr, it has 4 C at 1.96 to 2.04 Å and 6 Si at 2.27 to 2.30 Å.", "In DD-RSH-CAM some of the charge is in a band at a charge of +4, so that state is left out.", "The defect's own relaxation in DD-RSH-CAM gained 0.03 eV at +3, 0.02 eV at +2, 0.01 eV at +1, 0.02 eV at 0, 0.04 eV at −1, 0.10 eV at −2, 0.01 eV at −3 and 0.01 eV at −4.", "At a charge of +2 the defect can capture an electron from the conduction-band bottom, which frees 1.84 eV. The atoms then move, by 0.6 amu^½ Å in mass-weighted distance, and give 0.37 eV to phonons, so the emission peaks at 1.47 eV. Of that relaxation, 0.10 eV is the correction for the cell's size, mostly for the ions' polarisation beyond it. The motion and its forces are only those within the cell. By the forces that set off that motion, the phonons' mean energy is 96 meV, and so the Huang–Rhys factor is 3.9. That makes the band 0.44 eV wide at half its height in the cold, and 0.46 eV at 300 K. The two states' parabolas cross 1.4 eV up, which is the classical barrier to capture without light. Any error in DD-RSH-CAM's gap passes into these energies. Stiff modes rule the phonons' mean energy, so the Huang–Rhys factor is a lower bound. This isn't the light of a transition within Cr's own d or f shells, which wasn't calculated. This hybrid's light, as it's calculated here, wasn't checked against measurement.", "Where Cr has a partly filled d or f shell, its levels are less sure, since its starting structures and spins come from semilocal functionals, and a hybrid too can misplace such a shell.", "The level (0/−1) lies so near the conduction-band bottom that the charge −1 may not be stable."]}, "run_times": ["HSE06 single point, with a search for lower states, in our DFT code (96 atoms): 147 s on 8 vCPUs (AMD EPYC).", "HSE06 relaxation, with a search for lower states, in our DFT code (96 atoms): 65 s on 8 vCPUs (AMD EPYC).", "HSE06 band edges of the host in our DFT code, 2 runs (8 atoms): 6 to 9 s each on 16 vCPUs (AMD EPYC).", "HSE06 relaxation of the host's own cell in our DFT code (8 atoms): 11 s on 8 vCPUs (AMD EPYC).", "HSE06 relaxation, with a search for lower states, in our DFT code, 11 runs (97 atoms): 14 to 27 s each on one H200.", "DD-RSH-CAM single point, with a search for lower states, in our DFT code (96 atoms): 237 s on 8 vCPUs (AMD EPYC).", "DD-RSH-CAM relaxation, with a search for lower states, in our DFT code (96 atoms): 75 s on 8 vCPUs (AMD EPYC).", "DD-RSH-CAM band edges of the host in our DFT code, 2 runs (8 atoms): 7 to 9 s each on 16 vCPUs (AMD EPYC).", "DD-RSH-CAM relaxation of the host's own cell in our DFT code (8 atoms): 19 s on 8 vCPUs (AMD EPYC).", "DD-RSH-CAM relaxation, with a search for lower states, in our DFT code, 11 runs (97 atoms): 27 to 45 s each on one H200.", "HSE06 single point, with a search for lower states, in our DFT code (97 atoms): 13 s on one H200.", "DD-RSH-CAM single point, with a search for lower states, in our DFT code (97 atoms): 23 s on one H200.", "HSE06 single point of a reference in our DFT code (2 atoms): 29 s on 8 vCPUs (AMD EPYC).", "r²SCAN single point, with a search for lower states, in our DFT code, 5 runs (96 to 97 atoms): 35 to 140 s each on 8 vCPUs (AMD EPYC, Intel Xeon).", "r²SCAN single point of a reference in our DFT code (2 atoms): 8 s on 8 vCPUs (AMD EPYC).", "G₀W₀ of the host in our DFT code (8 atoms): 8 s on 16 vCPUs (AMD EPYC).", "G₀W₀ of a doped supercell in our DFT code (97 atoms): 43 s on 16 vCPUs (AMD EPYC)."]}